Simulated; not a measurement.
{"formula": "Co2Ni5Ir", "space_group": "Immm", "property": "plasma frequency and Fermi velocity", "method": {"name": "r²SCAN", "program": "The DFT code and BoltzTraP2 26.3.1", "known_error": "In our tests on 28 metals, its plasma frequencies missed the measured ones by 13% in the median and were mostly too high, most of all in the magnets Fe and FeSn, at 1.7 and 2.6 times the measured."}, "notes": ["BoltzTraP2 interpolated the bands from 980 irreducible k-points. The sums over the Fermi surface are at 300 K, without spin–orbit coupling. The plasma frequency is Drude's, unscreened. All electrons are taken to have one mean free path λ, which isn't calculated. Correlations that make electrons heavier are left out.", "These are the figures of the magnetic order that is given, and can change much with that order.", "The remaining notes are on the crystal's structure and ground state.", "r²SCAN puts the magnetic metals Cr, Fe and Co too low in energy beside many of their compounds, so one that has been made can seem unstable, most of all where that element is among its competing phases.", "r²SCAN can give a metal moments that are too large, or that the real one lacks, and can choose the wrong order."], "values": {"plasma_frequency_eV": 4.83, "rms_fermi_velocity_1e5_m_per_s": 2.99, "resistivity_times_mean_free_path_1e-16_ohm_m2": 8.42, "lowest_plasma_frequency_eV": 3.97, "highest_plasma_frequency_eV": 6.11, "resistivity_times_mean_free_path_along_best_axis_1e-16_ohm_m2": 5.83, "resistivity_times_mean_free_path_along_worst_axis_1e-16_ohm_m2": 11.5, "spin_polarisation_of_current_percent": 43}, "structure": {"cell": {"a": 2.492, "b": 7.691, "c": 9.347}, "sites": [["Co", "4i", 0, 0, 0.2542], ["Ni", "2a", 0, 0, 0], ["Ni", "8l", 0, 0.27, 0.3706], ["Ir", "2d", 0.5, 0, 0.5]], "relaxed_in": "r²SCAN", "starting_structure": "a calculated one from the Alexandria database"}, "ground_state": {"method": "r²SCAN", "program": "dft", "energy_above_hull_meV_per_atom": 92, "magnetic_order": "ferromagnetic"}, "notes_on_the_results": {"notes": ["The plasma frequency is 6.11 eV along a, 4.11 along b and 3.97 along c, with a root mean square of 4.83.", "The resistivity times λ is 5.83 × 10⁻¹⁶ Ω m² along a, 10.2 along c and 11.5 along b, with a harmonic mean of 8.42.", "The mean plasma frequency is 4.09 eV for the majority spin and 2.57 eV for the minority spin, which add in squares. In these sums the two spins have 0.22 and 0.90 states per eV and atom, with root-mean-square velocities of 5.73 and 1.77 × 10⁵ m/s. With one relaxation time, the current's spin polarisation is 43%, in favour of the majority spin."]}, "run_times": {"this_property": ["r²SCAN single point with band energies, 7 runs (8 atoms, 1,029 k-points, spin-polarised): from 14 s (bands at 158 k-points) to 52 s (bands at 320 k-points) on 16 vCPUs, summing to 3.9 min.", "BoltzTraP2, band interpolation and Boltzmann transport, 3 runs (8 atoms, 19 bands): from 36 s (350 irreducible k-points) to 54 s (158 irreducible k-points) on 4 vCPUs (AMD EPYC), summing to 2.3 min.", "Together these used 71 vCPU-minutes."]}}